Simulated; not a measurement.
{"formula": "Cs2Hg3Ge2S8", "space_group": "P-1", "property": "refractive index and optical absorption", "method": {"name": "r²SCAN+rVV10 by independent particles, moved to HSE06's gap, without excitons, local fields, phonons or spin–orbit coupling", "program": "dft", "known_error": "In our tests on 54 crystals with direct gaps over 1.2 eV, it missed the refractive index measured below the gap by 3% on average, while Abbe numbers were about a quarter too high, and absorption near the edge was often only half the measured."}, "notes": ["If p, d or f levels of Hg form a band edge, spin–orbit coupling mixes them, which can brighten a weak or forbidden transition, though not one that parity forbids, and can shrink the spread between polarisations.", "The onsets share the error of HSE06's gap. In our tests on 150 semiconductors to which it gave 1 to 4 eV, HSE06 missed the measured gap by 0.3 eV on average, and was up to about 1 eV too narrow in ionic ones.", "The remaining notes are on the crystal's structure and ground state.", "The gap in r²SCAN+rVV10 is typically 20 to 30% too narrow, by our tests."], "values": {"refractive_index_at_long_wavelengths": 2.28, "electronic_permittivity": 5.19, "refractive_index_at_589_nm": 2.4, "refractive_index_at_589_nm_by_polarisation": {"at 45° from c": 2.32, "at 28° from a": 2.43, "at 54° from b": 2.45}, "birefringence_at_long_wavelengths": 0.104, "birefringence_at_589_nm": 0.123, "abbe_number": 13, "onset_of_direct_absorption_at_1_per_μm_eV": 3.27, "onset_above_band_gap_eV": 0.3, "onset_of_direct_absorption_at_10_per_μm_eV": 3.67, "direct_absorption_at_589_nm_per_μm": 0, "efficiency_of_an_ideal_solar_cell_0.5_μm_thick_by_direct_absorption_percent": 2.3}, "structure": {"cell": {"a": 6.601, "b": 7.812, "c": 9.03, "alpha": 107.9, "beta": 91.8, "gamma": 108.33}, "sites": [["Cs", "2i", 0.3938, 0.5414, 0.7546], ["Hg", "1a", 0, 0, 0], ["Hg", "2i", 0.1929, 0.9265, 0.6171], ["Ge", "2i", 0.2335, 0.8355, 0.2357], ["S", "2i", -0.0007, 0.7037, 0.0122], ["S", "2i", 0.1663, 0.647, 0.3815], ["S", "2i", 0.2159, 0.1187, 0.3722], ["S", "2i", 0.4487, 0.1372, 0.8488]], "relaxed_in": "r²SCAN+rVV10", "starting_structure": "a calculated one from the Materials Cloud three-dimensional crystals database, as copied in the data set Massive Atomic Diversity"}, "ground_state": {"method": "r²SCAN+rVV10", "program": "dft", "energy_above_hull_meV_per_atom": 0, "magnetic_order": "none"}, "notes_on_the_results": {"notes": ["Every transition is moved up by 0.70 eV, which makes the least direct gap 2.98 eV, as in HSE06. That is also its band gap.", "The transition across r²SCAN+rVV10's least direct gap, at Γ, is forbidden or nearly so: its Kane energy 2|p|²/m is under 0.01 eV. The first transition at that point whose mean Kane energy is 1 eV or more lies 0.26 eV higher.", "Some polarisation reaches 1 per μm at 3.23 eV, and at 3.45 eV all of them do, a spread of 0.22 eV. The first polarisation lies at 6° from a and the last at 23° from c, 90° apart.", "Up to 10 eV, the mean ε₂, smoothed, has peaks of 6.1 at 4.7 eV and 6.7 at 6.8 eV.", "Sunlight (AM1.5G) offers 2.0 mA/cm² above the band gap of 2.98 eV, of which a film 500 nm thick on a mirror, with no reflection at its front, absorbs 0.9. With only the radiative loss of a perfect absorber with that gap, a film's efficiency would be 2.3%."]}, "run_times": {"this_property": ["HSE06 single point with band energies (15 atoms, 24 k-points, bands at 6 k-points): 37 s on 16 vCPUs (AMD EPYC).", "r²SCAN+rVV10 single point with independent-particle optics, 2 runs (15 atoms, 60 k-points): 21 s (1 k-point for the optics, 28 empty bands) and 4.3 min (75 empty bands) on 16 vCPUs (AMD EPYC).", "Together these used 84 vCPU-minutes."]}}